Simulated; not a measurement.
{"formula": "ZnIn2S4", "space_group": "P-3m1", "property": "electric field gradients and quadrupole couplings", "method": {"name": "r²SCAN+rVV10", "program": "dft", "known_error": "In our tests on 74 crystals, 83 quadrupole couplings of various elements lay typically 10% from the measured ones, and within 25% four times in five, though small ones can be far off."}, "notes": ["The gradients are for atoms at rest. Vzz is the tensor's principal value of largest size. A coupling is the size of eQVzz/h, for the isotope's tabulated quadrupole moment Q (Stone, IAEA, INDC(NDS)-0833, 2021). A site's number counts its element's sites in the structure's order.", "Spin–orbit coupling is left out, which can move the gradients at and beside In. In our tests it moved some heavy elements' by next to nothing, and Bi's in Bi₂Se₃ by over half."], "caution": "The crystal's structure or ground state is in some doubt; see the notes after the results.", "structure": {"cell": {"a": 3.883, "c": 24.776}, "sites": [["Zn", "2d", "1/3", "2/3", 0.0421], ["In", "2c", 0, 0, 0.2316], ["In", "2d", "1/3", "2/3", 0.6068], ["S", "2d", "1/3", "2/3", 0.1835], ["S", "2d", "1/3", "2/3", 0.4388], ["S", "2d", "1/3", "2/3", 0.703], ["S", "2d", "1/3", "2/3", 0.9384]], "relaxed_in": "r²SCAN+rVV10", "starting_structure": "a calculated one from the Materials Project"}, "values": {"sites": {"Zn": {"Vzz_1e21_V_per_m2": 5.22, "asymmetry": 0.0, "isotope": "67Zn", "quadrupole_coupling_size_MHz": 15.4, "highest_NQR_line_MHz": 4.62}, "In1": {"Vzz_1e21_V_per_m2": 8.35, "asymmetry": 0.0, "Vzz_axis": "along c", "isotope": "115In", "quadrupole_coupling_size_MHz": 156, "highest_NQR_line_MHz": 26.0}, "In2": {"Vzz_1e21_V_per_m2": -10.2, "asymmetry": 0.0, "Vzz_axis": "along c (towards a neighbouring S)", "isotope": "115In", "quadrupole_coupling_size_MHz": 191, "highest_NQR_line_MHz": 31.9}, "S1": {"Vzz_1e21_V_per_m2": -5.66, "asymmetry": 0.0, "isotope": "33S", "quadrupole_coupling_size_MHz": 9.5, "highest_NQR_line_MHz": 4.75}, "S2": {"Vzz_1e21_V_per_m2": -5.4, "asymmetry": 0.0, "isotope": "33S", "quadrupole_coupling_size_MHz": 9.07, "highest_NQR_line_MHz": 4.53}, "S3": {"Vzz_1e21_V_per_m2": 11.6, "asymmetry": 0.0, "isotope": "33S", "quadrupole_coupling_size_MHz": 19.4, "highest_NQR_line_MHz": 9.72}, "S4": {"Vzz_1e21_V_per_m2": -4.39, "asymmetry": 0.0, "isotope": "33S", "quadrupole_coupling_size_MHz": 7.37, "highest_NQR_line_MHz": 3.68}}}, "ground_state": {"method": "r²SCAN+rVV10", "program": "dft", "energy_above_hull_meV_per_atom": 83, "magnetic_order": "none"}, "notes_on_the_results": {"notes": ["By Löwdin's projections, In1's p orbital along the axis of Vzz holds 0.49 electrons, and the two across it 0.52 each on average; In2's p orbital along the axis of Vzz holds 0.55 electrons, and the two across it 0.48 each on average. These counts move charge from anions to cations, so they compare only between sites with like neighbours, and to about 0.03 electron. In our tests an imbalance of under 0.2 electron followed the gradient poorly.", "The remaining notes are on the crystal's structure and ground state.", "The crystal's relaxation moved far from the starting structure.", "The crystal lies 83 meV per atom above another structure of this formula, one from the Materials Project in space group Fd-3m.", "At its size, the gap in r²SCAN+rVV10 is typically 20 to 40% too narrow, by our tests, and can be under half the real one."]}, "run_times": {"this_property": ["r²SCAN+rVV10 single point with electric field gradients (14 atoms, 144 k-points): 12 s on 4 vCPUs (AMD EPYC).", "r²SCAN+rVV10 single point (14 atoms, 144 k-points): 15 s on 4 vCPUs (AMD EPYC).", "Together these used 1.8 vCPU-minutes."]}}